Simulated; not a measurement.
{"material": "amorphous SiO₂/largely crystalline HfO₂ with an oxide layer of 50% Be and 50% Nb", "family": "dipole layers between amorphous silica and largely crystalline hafnia", "design": {"dopant": "Nb", "codopant": "Be", "share": 50}, "added_cations_1e14_per_cm2": {"Be": 3.63, "Nb": 3.63}, "method": "Learned potentials made this structure. NEP89 quenched the two films, and PET-MAD relaxed them, and then, with every mass set to 25 u, melted the middle of the stack at 5000 K, held it at 3200 K for 4.5 ps, cooled it to 1400 K in 9 ps and then to 100 K, and relaxed it. r²SCAN at 500 eV (PAW, Γ point, dipole correction) then relaxed it for up to 12 steps, towards 0.12 eV/Å. Atoms tagged 0 stayed where the potentials put them, and those tagged 2 moved as one body. The undoped stacks' and crystalline oxides' values were calculated beforehand in the DFT code, with the same PAW files. A threshold shift is the vacuum step of a blank, which is the same stack with a layer of HfO₂, less this stack's.", "check_against_measurements": "This method missed its check: for six elements, differences between mean shifts were 0.32 V off, where 0.25 was allowed and predicting no change gives 0.44. That supports a large change's direction, and not its size. The other quantities are unchecked. No measured shift was compared for Be. No measured shift was compared for Nb.", "limits": "There is no silicon channel, gate metal or fixed charge, and the layer was put at the interface by hand. The potentials have no explicit long-range electrostatics. PET-MAD's energies favour large dipoles more than r²SCAN's do, so it probably exaggerates differences between layers. The slab's free faces can set its gap. The melt's height is fixed by an assumed volume for each oxide, which the added thickness mostly repeats.", "note": "This is one small glass. Its step scatters from glass to glass by 0.6 to 1.2 V, depending on the layer, so only the mean of many is a prediction. A state's shares are as the DFT code divides it among the atoms, and another division would give other shares.", "zero_of_the_shifts": "The blank only adds HfO₂ to HfO₂, which should shift nothing, yet its vacuum step lies 0.26 ± 0.05 V from that of the stack with no layer, for an unknown cause. So the zero of these shifts is unsure by about that much, and those from the blank were mostly more negative than the measured ones. This layer's mean shift is negative from the blank and positive from the stack with no layer, so the calculation doesn't show which way it moves a threshold.", "threshold_shift_of_all_cells_V": {"mean": -0.103, "standard_error": 0.074, "cells": 126, "mean_from_the_stack_with_no_layer": 0.166}, "r2SCAN": {"vacuum_step_hafnia_less_silica_eV": -0.612, "slab_gap_eV": 2.736, "highest_filled_state_shares": {"O": 0.92, "Si": 0.0, "Hf": 0.04, "Nb": 0.02, "Be": 0.02}, "lowest_empty_state_shares": {"O": 0.32, "Si": 0.01, "Hf": 0.03, "Nb": 0.63, "Be": 0.0}, "threshold_shift_V": -1.283, "largest_force_left_eV_per_angstrom": 0.074, "dopants": {"Be": {"effective_coordination_number": 3.16, "oxygen_bond_angstrom": 1.574, "share_of_its_oxygens_on_Si": 0.2, "share_of_its_oxygens_on_Hf": 0.5}, "Nb": {"effective_coordination_number": 4.35, "oxygen_bond_angstrom": 1.898, "share_of_its_oxygens_on_Si": 0.33, "share_of_its_oxygens_on_Hf": 0.5}}, "Si_O_Si_bridges": 44, "oxygens_on_one_Si": 8, "O_O_bonds": 0}, "structure_from_the_learned_potentials": {"cell_angstrom": [10.5, 10.5, 29.0], "elements": "O O O O Si Si O Si Si Si Si O O Si O O O O Si O O O Si O O O Si Si O Si Si Si Si O O O O Si O O O Si O Si O O O O Si O O O O O O Si Si O Si O O O O O Si O O O O Si O O Hf O O O O O O O O O O O O O O Hf O Hf O Hf O O Hf O O O O O Hf Hf O Hf O O O O O Hf O Hf Hf Hf O Hf O Hf O Hf O O O O O O Hf Hf Hf O Hf O O O Hf Hf Hf O O O O Hf Hf O Nb O O Nb O Nb O O O O Be O O Nb Be O Be O O O Be O", "tags": "1110011010111111010010010010010001010111011110111000001101001110101001011121111211222112221122121211212122222221122212121212111222121121211211121111111111111111111111", "positions_angstrom": [[1.289, 4.126, 11.19], [8.72, 6.3, 12.85], [1.053, 4.253, 13.836], [1.158, 9.436, 7.433], [10.282, 9.322, 8.239], [7.096, 6.119, 12.713], [3.05, 8.483, 12.185], [3.871, 9.848, 6.747], [0.772, 3.375, 12.495], [7.702, 5.45, 6.699], [3.768, 0.246, 9.635], [2.961, 6.009, 12.799], [1.419, 6.656, 10.709], [9.622, 7.621, 13.237], [4.027, 6.809, 10.597], [9.724, 2.945, 12.524], [6.388, 6.367, 6.5], [0.726, 10.348, 12.207], [8.786, 3.986, 9.092], [4.925, 8.612, 6.577], [10.166, 4.826, 9.392], [4.45, 1.598, 9.069], [5.206, 7.167, 7.26], [8.941, 0.736, 11.237], [5.641, 7.363, 8.825], [8.546, 9.056, 5.659], [6.119, 8.595, 14.537], [4.771, 2.083, 7.555], [7.656, 3.997, 5.964], [1.123, 5.19, 9.991], [1.164, 9.407, 5.821], [3.706, 4.853, 8.155], [9.131, 0.048, 6.062], [4.947, 4.874, 9.266], [3.899, 6.18, 7.22], [8.226, 3.275, 10.436], [9.299, 10.493, 7.692], [8.511, 2.247, 11.675], [5.49, 9.448, 13.28], [6.558, 7.256, 13.72], [9.624, 7.906, 7.779], [9.958, 9.948, 11.288], [0.63, 7.051, 13.625], [6.496, 3.15, 13.782], [4.687, 9.981, 10.757], [0.422, 7.996, 5.413], [2.415, 0.711, 10.426], [6.547, 6.238, 11.16], [5.403, 6.274, 9.999], [3.931, 3.467, 7.324], [6.352, 2.299, 7.423], [4.395, 0.877, 6.512], [0.125, 0.099, 5.356], [2.744, 9.601, 5.562], [6.913, 5.708, 16.135], [2.049, 0.739, 12.012], [9.46, 7.758, 6.143], [7.394, 3.089, 15.175], [7.792, 2.586, 6.77], [8.871, 6.288, 5.923], [6.596, 4.679, 13.239], [7.236, 2.207, 12.66], [0.591, 0.886, 18.002], [8.246, 1.367, 5.78], [4.239, 9.617, 12.289], [8.867, 2.793, 7.981], [1.753, 2.152, 12.682], [2.251, 5.004, 8.854], [7.91, 5.144, 8.304], [2.793, 7.015, 11.552], [3.472, 9.816, 8.335], [10.446, 9.537, 9.81], [1.874, 2.432, 18.357], [1.193, 5.702, 16.151], [1.383, 9.462, 23.642], [5.937, 7.601, 17.803], [3.043, 9.458, 19.972], [9.473, 4.069, 15.576], [5.596, 6.1, 19.831], [6.625, 5.964, 23.644], [0.335, 9.537, 19.723], [3.723, 6.457, 17.606], [1.697, 7.712, 21.825], [9.441, 9.467, 23.592], [9.437, 5.971, 23.599], [1.075, 7.704, 18.241], [0.322, 2.495, 19.841], [5.478, 0.714, 23.213], [4.228, 4.221, 21.632], [8.07, 5.967, 22.122], [5.514, 2.637, 19.68], [4.333, 7.763, 19.354], [4.228, 0.714, 21.627], [6.953, 4.216, 21.829], [7.126, 6.016, 18.436], [6.952, 0.715, 21.828], [2.995, 6.056, 19.971], [4.184, 5.974, 23.59], [8.163, 4.2, 17.84], [5.628, 4.57, 17.883], [5.482, 4.216, 23.216], [4.539, 0.652, 19.548], [6.952, 7.716, 21.831], [4.374, 4.391, 19.563], [1.701, 0.714, 21.824], [9.48, 0.716, 21.638], [9.439, 2.465, 23.593], [6.626, 9.466, 23.644], [1.698, 4.218, 21.819], [2.816, 9.463, 22.108], [4.184, 9.467, 23.581], [9.68, 0.708, 19.47], [1.757, 9.67, 18.171], [0.235, 0.714, 23.219], [9.479, 4.218, 21.639], [5.477, 7.715, 23.217], [0.565, 9.553, 16.269], [0.236, 4.214, 23.22], [0.437, 4.056, 17.827], [0.233, 7.713, 23.223], [8.333, 5.821, 20.019], [1.382, 5.96, 23.643], [8.295, 9.518, 19.945], [1.382, 2.468, 23.636], [5.596, 9.318, 19.695], [3.069, 2.457, 20.042], [6.672, 2.658, 18.122], [2.818, 5.965, 22.111], [8.068, 9.466, 22.121], [4.185, 2.466, 23.581], [9.611, 4.081, 19.491], [6.626, 2.465, 23.64], [6.245, 0.663, 18.241], [4.039, 10.487, 15.546], [8.07, 2.465, 22.119], [9.913, 7.705, 19.556], [2.817, 2.467, 22.106], [8.716, 10.47, 17.561], [8.254, 2.36, 19.698], [9.48, 7.712, 21.638], [3.547, 8.855, 17.609], [1.748, 5.789, 18.247], [7.107, 9.308, 18.252], [4.227, 7.714, 21.629], [9.388, 9.998, 15.779], [9.212, 8.552, 14.479], [9.4, 1.198, 15.046], [3.979, 1.829, 15.521], [8.504, 7.619, 18.113], [1.88, 5.79, 14.346], [7.05, 9.333, 15.642], [3.158, 0.834, 18.113], [0.281, 5.805, 19.664], [2.968, 4.146, 18.162], [7.982, 4.463, 16.058], [3.742, 5.417, 15.152], [4.984, 2.657, 14.023], [4.997, 6.136, 16.3], [8.957, 2.684, 15.103], [9.402, 8.584, 11.94], [4.091, 9.152, 16.25], [4.821, 7.975, 15.419], [2.375, 2.471, 16.12], [3.352, 0.339, 12.872], [0.171, 4.479, 16.369], [5.207, 2.372, 16.717]]}, "structure_after_r2SCAN": {"cell_angstrom": [10.5, 10.5, 29.0], "elements": "O O O O Si Si O Si Si Si Si O O Si O O O O Si O O O Si O O O Si Si O Si Si Si Si O O O O Si O O O Si O Si O O O O Si O O O O O O Si Si O Si O O O O O Si O O O O Si O O Hf O O O O O O O O O O O O O O Hf O Hf O Hf O O Hf O O O O O Hf Hf O Hf O O O O O Hf O Hf Hf Hf O Hf O Hf O Hf O O O O O O Hf Hf Hf O Hf O O O Hf Hf Hf O O O O Hf Hf O Nb O O Nb O Nb O O O O Be O O Nb Be O Be O O O Be O", "tags": "1110011010111111010010010010010001010111011110111000001101001110101001011121111211222112221122121211212122222221122212121212111222121121211211121111111111111111111111", "positions_angstrom": [[1.204, 4.099, 11.138], [8.471, 6.28, 12.835], [0.649, 4.298, 13.712], [1.158, 9.436, 7.433], [10.282, 9.322, 8.239], [6.867, 6.011, 12.714], [2.838, 8.526, 12.066], [3.871, 9.848, 6.747], [0.618, 3.343, 12.413], [7.702, 5.45, 6.699], [3.718, 0.27, 9.633], [2.632, 6.08, 12.822], [1.321, 6.663, 10.614], [9.307, 7.645, 13.176], [3.951, 6.77, 10.657], [9.631, 2.764, 12.37], [6.388, 6.367, 6.5], [0.542, 10.464, 12.146], [8.786, 3.986, 9.092], [4.925, 8.612, 6.577], [10.154, 4.815, 9.331], [4.45, 1.598, 9.069], [5.206, 7.167, 7.26], [8.723, 0.66, 11.093], [5.641, 7.363, 8.825], [8.546, 9.056, 5.659], [5.71, 8.37, 14.554], [4.771, 2.083, 7.555], [7.656, 3.997, 5.964], [1.091, 5.181, 9.951], [1.164, 9.407, 5.821], [3.706, 4.853, 8.155], [9.131, 0.048, 6.062], [4.919, 4.881, 9.267], [3.899, 6.18, 7.22], [8.132, 3.279, 10.392], [9.299, 10.493, 7.692], [8.341, 2.172, 11.582], [5.249, 9.33, 13.303], [6.202, 7.076, 13.714], [9.624, 7.906, 7.779], [9.818, 9.946, 11.225], [0.299, 7.159, 13.658], [6.164, 3.006, 13.654], [4.593, 10.01, 10.785], [0.422, 7.996, 5.413], [2.348, 0.756, 10.395], [6.456, 6.203, 11.142], [5.325, 6.287, 10.002], [3.931, 3.467, 7.324], [6.352, 2.299, 7.423], [4.395, 0.877, 6.512], [0.125, 0.099, 5.356], [2.744, 9.601, 5.562], [6.388, 5.524, 16.055], [1.912, 0.782, 11.966], [9.46, 7.758, 6.143], [6.906, 2.884, 15.128], [7.792, 2.586, 6.77], [8.871, 6.288, 5.923], [6.376, 4.545, 13.154], [7.066, 2.132, 12.572], [-0.023, 0.658, 17.881], [8.246, 1.367, 5.78], [4.058, 9.598, 12.274], [8.867, 2.793, 7.981], [1.69, 2.2, 12.675], [2.251, 5.004, 8.854], [7.91, 5.144, 8.304], [2.646, 7.02, 11.522], [3.472, 9.816, 8.335], [10.445, 9.534, 9.801], [1.277, 2.193, 18.201], [0.655, 5.558, 16.052], [0.696, 9.212, 23.516], [5.322, 7.358, 17.701], [2.399, 9.198, 19.837], [8.95, 3.95, 15.442], [4.97, 5.857, 19.714], [5.939, 5.713, 23.518], [-0.303, 9.314, 19.611], [3.112, 6.236, 17.515], [1.011, 7.461, 21.699], [8.754, 9.216, 23.466], [8.75, 5.721, 23.473], [0.462, 7.467, 18.171], [-0.303, 2.268, 19.705], [4.791, 0.464, 23.087], [3.541, 3.971, 21.506], [7.383, 5.717, 21.996], [4.864, 2.417, 19.498], [3.692, 7.531, 19.234], [3.541, 0.464, 21.501], [6.267, 3.966, 21.703], [6.536, 5.793, 18.343], [6.266, 0.465, 21.702], [2.355, 5.81, 19.857], [3.497, 5.724, 23.464], [7.564, 3.964, 17.709], [5.006, 4.375, 17.73], [4.795, 3.965, 23.09], [3.896, 0.425, 19.428], [6.265, 7.466, 21.705], [3.744, 4.169, 19.442], [1.014, 0.464, 21.698], [8.793, 0.465, 21.512], [8.753, 2.215, 23.467], [5.94, 9.216, 23.518], [1.012, 3.968, 21.693], [2.129, 9.213, 21.982], [3.498, 9.216, 23.456], [9.052, 0.487, 19.361], [1.132, 9.433, 18.057], [-0.452, 0.463, 23.093], [8.792, 3.968, 21.513], [4.791, 7.465, 23.091], [-0.06, 9.287, 16.205], [-0.451, 3.964, 23.094], [-0.16, 3.845, 17.68], [-0.454, 7.462, 23.097], [7.702, 5.565, 19.91], [0.695, 5.71, 23.517], [7.649, 9.283, 19.83], [0.696, 2.217, 23.51], [4.951, 9.088, 19.555], [2.417, 2.208, 19.908], [6.048, 2.406, 17.962], [2.132, 5.715, 21.985], [7.381, 9.215, 21.995], [3.498, 2.216, 23.455], [8.996, 3.838, 19.368], [5.94, 2.215, 23.514], [5.583, 0.439, 18.1], [3.579, 10.293, 15.446], [7.383, 2.215, 21.993], [9.295, 7.477, 19.465], [2.13, 2.217, 21.98], [8.081, 10.328, 17.503], [7.607, 2.126, 19.574], [8.794, 7.462, 21.512], [2.909, 8.619, 17.436], [1.127, 5.561, 18.158], [6.48, 9.096, 18.137], [3.54, 7.464, 21.503], [8.805, 9.873, 15.736], [8.649, 8.581, 14.293], [8.931, 1.068, 15.016], [3.493, 1.623, 15.224], [7.895, 7.391, 18.022], [1.474, 5.799, 14.322], [6.596, 9.08, 15.725], [2.535, 0.588, 17.997], [-0.352, 5.559, 19.564], [2.361, 3.913, 18.03], [7.455, 4.276, 16.0], [3.237, 5.201, 15.088], [4.648, 2.519, 13.787], [4.466, 5.899, 16.274], [8.464, 2.529, 15.081], [9.274, 8.566, 11.838], [3.55, 8.946, 16.126], [4.341, 7.781, 15.318], [1.905, 2.214, 15.891], [3.175, 0.327, 12.864], [-0.351, 4.334, 16.231], [4.644, 2.172, 16.495]]}, "run_times": ["melt and quench of 2 cells with the learned potential PET-MAD, 64 runs (166 atoms): 3,505 to 8,430 s each on 4 vCPUs (AMD EPYC).", "r²SCAN relaxation, 128 runs (166 atoms): 115 to 928 s each on 16 vCPUs (AMD EPYC, Intel Xeon).", "HSE06 single point, 4 runs (166 atoms): 408 to 660 s each on 16 vCPUs (AMD EPYC, Intel Xeon)."]}